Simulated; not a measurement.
{"formula": "Co3IrTe8", "space_group": "C2/m", "property": "relaxed structure and formation energy", "method": {"name": "r²SCAN+rVV10", "program": "dft", "known_error": "On layered crystals in our tests, it missed measured formation enthalpies by 0.08 eV per atom and volumes by 1.9% on average. Its competing phases and elements may have used any of our builds. Put on one zero, their energies agreed within 0.13 meV per atom in nine of ten, but about one magnetic run in fifty ended in another state."}, "notes": ["A learned potential took the relaxation's first steps, and DFT finished it. No distortion of lower symmetry was looked for, except any that an order of spins or orbitals brings, so the crystal may be unstable against one.", "The values with spin–orbit coupling rest on a further run, with no atom moved. All the others leave it out.", "The hull is built from a list of measured and predicted phases of these elements, in the same method. Most of those were relaxed by a learned potential and then loosely by DFT, which in a few left the potential's cell as it was.", "In our tests the cohesive energies of 22 transition metals missed by 0.4 eV per atom on average, and a compound carries its elements' errors in proportion.", "The states at the Fermi level are averaged over about 0.1 eV.", "A label such as Co1 counts that element's sites, in the structure's order.", "The formation energy is relative to ferromagnetic fcc Co (lower in r²SCAN+rVV10 than its usual form), fcc Ir and trigonal Te.", "Our list of phases has no other structure of this formula, so none was compared."], "values": {"formation_energy_eV_per_atom": -0.195, "energy_above_hull_meV_per_atom": 34, "cohesive_energy_eV_per_atom": 3.74, "band_gap_eV": 0.0, "states_at_fermi_level_per_eV_per_atom": 0.46, "unenhanced_sommerfeld_coefficient_mJ_per_K2_per_mol_of_atoms": 1.08, "density_g_per_cm3": 8.36, "volume_Å3_per_atom": 23.02, "magnetic_order": "none", "formation_energy_with_spin_orbit_eV_per_atom": -0.196, "band_gap_with_spin_orbit_eV": 0.0, "states_at_fermi_level_with_spin_orbit_per_eV_per_atom": 0.48, "dimensions_of_bonding": 2, "is_polar": false, "nearest_neighbours_Å": {"Co–Te": 2.54, "Ir–Te": 2.63}, "neighbours": {"Co1": "6 Te at 2.55 Å [CoTe₆ octahedron, angles 84 to 96°]", "Co2": "6 Te (2 at 2.54 and 4 at 2.55 Å) [CoTe₆ octahedron, angles 84 to 96°]", "Ir": "6 Te (2 at 2.63 and 4 at 2.64 Å) [IrTe₆ octahedron, angles 84 to 96°]", "Te1": "3 Co at 2.55 Å", "Te2": "2 Co at 2.54 Å and 1 Ir at 2.63 Å", "Te3": "2 Co at 2.55 Å and 1 Ir at 2.64 Å"}, "shortest_distances_of_other_pairs_Å": {"Co–Co": 3.8, "Co–Ir": 3.8}, "lowest_mixture_of_other_formulas": [{"formula": "CoTe2", "space_group": "Pnnm", "share_of_atoms": 0.75, "formation_energy_eV_per_atom": -0.192, "structure_is_from": "the Materials Project"}, {"formula": "IrTe2", "space_group": "C2/m", "share_of_atoms": 0.25, "formation_energy_eV_per_atom": -0.341, "structure_is_from": "the Materials Project"}], "energy_above_that_mixture_meV_per_atom": 34}, "structure": {"cell": {"a": 11.052, "b": 7.592, "c": 8.595, "beta": 130.01}, "sites": [["Co", "2a", 0, 0, 0], ["Co", "4f", 0.25, 0.25, 0.5], ["Ir", "2b", 0, 0.5, 0], ["Te", "4i", 0.0486, 0, 0.3326], ["Te", "4i", 0.4491, 0, 0.6564], ["Te", "8j", 0.2083, 0.242, 0.172]], "relaxed_in": "r²SCAN+rVV10", "before_relaxation": {"source": "a calculated one from the Alexandria database", "space_group": "C2/m", "cell": {"a": 11.151, "b": 7.669, "c": 8.662, "beta": 129.85}, "sites": [["Co", "2a", 0, 0, 0], ["Co", "4f", 0.25, 0.25, 0.5], ["Ir", "2b", 0, 0.5, 0], ["Te", "4i", 0.0501, 0, 0.3338], ["Te", "4i", 0.4472, 0, 0.6549], ["Te", "8j", 0.2071, 0.2416, 0.1716]]}}, "notes_on_the_results": {"notes": ["Through its 6 Te, each Co shares edges with 4 Co and 2 Ir. Through its 6 Te, Ir shares edges with 6 Co.", "The strongest bonds, judged by their lengths, form layers, and the shortest contact between those is Te–Te at 3.52 Å.", "No lower state came from starting with parallel or opposed spins."]}, "run_times": {"relaxation_and_ground_state": ["The learned potential PET-OMat, first guess at the structure, which DFT may not use (12 atoms): 9 s on 4 vCPUs (Intel Xeon).", "r²SCAN+rVV10 single point (12 atoms, 32 k-points, spin-polarised): 24 s on 4 vCPUs (AMD EPYC).", "r²SCAN+rVV10 single point, 15 runs (light settings): from 8 s (12 atoms, 128 k-points) to 45 s (24 atoms, 64 k-points, spin-polarised) on 16 vCPUs (AMD EPYC), summing to 5.3 min.", "r²SCAN+rVV10 relaxation, 2 runs (12 atoms): 18 s (150 k-points, 6 steps) and 34 s (336 k-points, 4 steps) on 16 vCPUs (AMD EPYC).", "r²SCAN+rVV10 single point with band energies (12 atoms, 180 k-points, bands at 220 k-points): 27 s on 16 vCPUs (AMD EPYC).", "r²SCAN+rVV10 single point with density of states (12 atoms, 72 k-points, 576-point k-mesh for the density of states): 23 s on 16 vCPUs (AMD EPYC).", "r²SCAN+rVV10+SOC single point with density of states (12 atoms, 72 k-points, 576-point k-mesh for the density of states): 54 s on 16 vCPUs (AMD EPYC).", "Together these used 2.2 vCPU-hours."]}}